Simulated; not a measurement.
{"material": "C2/c Pd₅B₂(201) on Fm-3m Ir(111)", "family": "joints between two conductors", "design": {"substrate": "Ir", "film": "Pd5B2", "fit": 1}, "method": "One abrupt interface between two stoichiometric slabs in vacuum, at 0 K, with the film strained to the substrate. Indices are on the axes of each space group's standard setting. Each crystal was relaxed beforehand in r²SCAN+rVV10 in VASP. The learned potential PET-MAD ranked its faces and endings, and with D3 chose the arrangement, and but for magnetic metals and some other magnets set the film's thinning and inner displacements and each slab's far face, which DFT holds as they are. r²SCAN+rVV10 in our DFT code (PAW, 480 eV, dipole correction) relaxed up to 6 Å on each side of the interface, and the same atoms of each slab alone, for up to three pairs of endings. The values are those of the pair with the highest work of separation less the cost of its two cuts, which is the potential's less what the bare slabs gain in DFT.", "check_against_measurements": {"summary": "The works were compared with published values for 30 pairs. The 6 pairs of solid elements, whose values rest on estimated surface energies, were 0.27 J/m² off (root mean square), but the 24 of a metal on a carbide, nitride or boride, mostly measured as liquid drops and then raised by 28% (the median by which the solid metals' calculated surface energies exceed their liquids' measured surface tensions), were 1.3 J/m² too high on average, and their differences hardly beat predicting none (1.15 against 1.26 J/m²). The work functions of 41 faces, nearly all of elements, were 0.31 eV off, and 0.11 eV too low on average. Works between other compounds, and the distance, are unchecked. About a fifth of the library was added after this comparison: most of its magnets, ordered alloys and semimetals, every crystal of over 24 atoms, and those with Pr, Nd or a noble gas.", "properties": {"work of separation": {"bar": "missed, with an error in a change of 1.18 J/m², against a bar of 0.45 and 1.44 for predicting no change", "least_change_taken_as_resolved": "1.45 J/m²"}, "contact potential": {"bar": "missed, with an error in a change of 0.41 eV, against a bar of 0.30 and 0.82 for predicting no change", "least_change_taken_as_resolved": "0.45 eV"}}}, "warnings": ["Nothing tests how far the two crystals would react in time, or whether this interface could be grown. Other faces, endings or oxygen contents can give very different values."], "caution": "Some of these results are doubtful; see the notes after them.", "substrate": {"formula": "Ir", "space_group": "Fm-3m", "lattice_lengths_A": [3.833, 3.833, 3.833], "face": "(111)", "cells_in_the_ending": 1, "outer_planes_before_relaxing": "Ir, Ir at 2.2 Å", "bare_work_function_eV": 5.63}, "film": {"formula": "Pd5B2", "space_group": "C2/c", "lattice_lengths_A": [12.818, 4.963, 5.477], "face": "(201)", "cells_in_the_ending": 1, "outer_planes_before_relaxing": "Pd, Pd₃B at 0.5 Å, B at 0.8 Å, Pd at 1.1 Å", "on_the_relaxed_bare_face": "each element's outermost atom lies at a depth of 0.0 Å for Pd and 0.4 Å for B", "note": "The lattice lengths are the unstrained crystal's, and the bare levels the strained film's.", "bare_work_function_eV": 4.89}, "fit": "2 cells of Pd₅B₂(201) on 14 of Ir(111), with [1-1-2] along [11-2], in 89.0 Å² and 168 atoms; the film is strained by +2.3% and −1.8% in the plane and +0.1% along its normal", "values": {"work_of_separation_J_per_m2": 3.87, "shortest_distance_across_A": 2.09, "contact_potential_eV": -0.74}, "standard_errors": {}, "definitions": {"work_of_separation_J_per_m2": "The energy to part the interface into two relaxed slabs, with the film still strained.", "shortest_distance_across_A": "The shortest distance between an atom of the substrate and one of the film.", "contact_potential_eV": "The film's work function less the substrate's, on the bare faces that join."}, "search": ["the learned potential PET-MAD, with D3's dispersion, relaxed 48 placings of 3 pairs of endings, and has a work of separation of 4.06 J/m² for this one", "Pd₅B₂ ends, before relaxing and in one cell of its face, in Pd, Pd₃B at 0.5 Å, B at 0.8 Å, Pd at 1.1 Å"], "other_endings": ["in the same DFT with Pd₅B₂ ending in Pd₃B, B at 0.4 Å, Pd at 0.8 Å, Pd at 1.6 Å, which ranks 0.13 J/m² behind: contact potential −0.82 eV and work of separation 3.84 J/m², with a bare work function of 4.81 eV for Pd₅B₂ and B–Ir nearest across (its joined cell's furthest atom, of B, moved 1.24 Å; less sure, for a rearranged joined cell and the start of a reaction or of mixing)", "in the same DFT with Pd₅B₂ ending in Pd, Pd at 0.9 Å, Pd₃B at 1.4 Å, B at 1.6 Å, which ranks 0.42 J/m² behind: contact potential −0.92 eV and work of separation 3.54 J/m², with a bare work function of 4.71 eV for Pd₅B₂ and B–Ir nearest across (its joined cell's furthest atom, of B, moved 1.62 Å; less sure, for a rearranged joined cell and the start of a reaction or of mixing)"], "bonding": "shortest distance across 2.09 Å (B–Ir, the film's atom first); contacts within 1.17 times their covalent radii and 0.7 Å of both atoms' shortest: B–Ir 9.0 per nm² at 2.09–2.29 Å, Pd–Ir 27.0 per nm² at 2.54–3.26 Å", "structure": {"cell_A": [[-8.13, -4.694, 0.0], [2.71, -9.388, 0.0], [0.0, 0.0, 38.4]], "symbols": "Ir Ir Ir Ir Ir Ir Ir Ir Ir Ir Ir Ir Ir Ir Ir Ir Ir Ir Ir Ir Ir Ir Ir Ir Ir Ir Ir Ir Ir Ir Ir Ir Ir Ir Ir Ir Ir Ir Ir Ir Ir Ir Ir Ir Ir Ir Ir Ir Ir Ir Ir Ir Ir Ir Ir Ir Ir Ir Ir Ir Ir Ir Ir Ir Ir Ir Ir Ir Ir Ir Ir Ir Ir Ir Ir Ir Ir Ir Ir Ir Ir Ir Ir Ir Pd B Pd Pd Pd B Pd Pd B Pd Pd Pd B Pd Pd B Pd Pd Pd B Pd Pd B Pd Pd Pd B Pd Pd B Pd Pd Pd B Pd Pd B Pd Pd Pd B Pd Pd B Pd Pd Pd B Pd Pd B Pd Pd Pd B Pd Pd B Pd Pd Pd B Pd Pd B Pd Pd Pd B Pd Pd B Pd Pd Pd B Pd Pd B Pd Pd Pd B Pd", "substrate_atoms": 84, "positions_from_the_learned_potential_A": [[-2.71, -10.95, 7.51], [-4.06, -10.17, 9.67], [-4.07, -11.73, 11.87], [-2.71, -10.95, 14.1], [-4.1, -10.16, 16.34], [-4.1, -11.81, 18.41], [-4.06, -8.61, 7.51], [-5.42, -7.82, 9.67], [-5.42, -9.39, 11.87], [-4.07, -8.6, 14.12], [-5.43, -7.84, 16.33], [-5.36, -9.4, 18.82], [-5.42, -6.26, 7.51], [-6.77, -5.48, 9.67], [-6.78, -7.04, 11.87], [-5.42, -6.26, 14.1], [-6.76, -5.47, 16.32], [-6.74, -7.02, 18.5], [-1.35, -8.61, 7.51], [-2.71, -7.82, 9.67], [-2.71, -9.39, 11.87], [-1.35, -8.6, 14.08], [-2.7, -7.82, 16.28], [-2.68, -9.37, 18.44], [-2.71, -6.26, 7.51], [-4.06, -5.48, 9.67], [-4.07, -7.04, 11.87], [-2.71, -6.26, 14.1], [-4.06, -5.48, 16.29], [-4.03, -7.06, 18.43], [-4.06, -3.91, 7.51], [-5.42, -3.13, 9.67], [-5.42, -4.69, 11.87], [-4.06, -3.91, 14.1], [-5.42, -3.15, 16.3], [-5.44, -4.64, 18.62], [1.36, -8.61, 7.51], [0.0, -7.82, 9.67], [0.0, -9.39, 11.87], [1.35, -8.61, 14.1], [0.01, -7.8, 16.3], [-0.01, -9.34, 18.49], [0.0, -6.26, 7.51], [-1.35, -5.48, 9.67], [-1.36, -7.04, 11.87], [-0.0, -6.25, 14.1], [-1.34, -5.47, 16.34], [-1.36, -7.04, 18.52], [-1.35, -3.91, 7.51], [-2.71, -3.13, 9.67], [-2.71, -4.69, 11.87], [-1.35, -3.91, 14.12], [-2.71, -3.12, 16.31], [-2.74, -4.67, 18.45], [-2.71, -1.57, 7.51], [-1.35, -10.17, 9.67], [-4.07, -2.35, 11.87], [-2.71, -1.56, 14.1], [-1.35, -10.16, 16.28], [-1.38, -11.68, 18.45], [-5.42, -10.95, 7.51], [1.36, -5.48, 9.67], [1.36, -7.04, 11.87], [-5.43, -10.94, 14.12], [1.35, -5.47, 16.35], [1.37, -7.05, 18.61], [-6.77, -8.61, 7.51], [0.0, -3.13, 9.67], [0.0, -4.69, 11.87], [-6.78, -8.61, 14.12], [0.02, -3.13, 16.35], [-0.05, -4.69, 18.68], [0.0, -1.57, 7.51], [-1.35, -0.78, 9.67], [-1.36, -2.35, 11.87], [0.0, -1.57, 14.12], [-1.36, -0.78, 16.3], [-1.36, -2.38, 18.57], [-6.77, -3.91, 7.51], [-5.42, -12.52, 9.67], [0.0, 0.0, 11.87], [-4.06, -13.3, 14.1], [-5.44, -12.51, 16.28], [-0.01, -0.04, 18.49], [0.02, -9.0, 30.89], [-5.04, -9.89, 30.39], [-3.53, -2.41, 30.6], [0.49, -2.15, 30.47], [-2.93, -9.81, 30.52], [-1.83, -1.28, 30.16], [-3.67, -12.56, 30.14], [2.29, -9.37, 29.21], [-2.32, -11.25, 29.11], [-1.48, -2.64, 28.61], [-4.55, -10.51, 28.47], [-0.74, -10.03, 28.51], [0.65, -2.78, 28.37], [-4.29, -3.51, 28.01], [-5.71, -8.13, 27.15], [-1.16, -8.83, 26.82], [0.26, -1.55, 26.67], [-2.53, -10.6, 26.58], [1.01, -8.93, 26.61], [-4.69, -9.79, 26.39], [-2.59, -2.18, 26.07], [-4.89, -3.72, 25.22], [1.25, -10.12, 24.81], [-4.48, -11.04, 24.67], [-0.8, -9.38, 24.71], [-5.07, -13.73, 24.63], [-2.34, -11.16, 24.45], [-0.51, -2.47, 24.12], [-3.28, -2.36, 23.26], [-6.87, -7.72, 22.96], [-2.68, -9.81, 22.91], [1.18, -9.48, 22.69], [-3.31, -12.59, 22.68], [-0.86, -8.72, 22.51], [-7.08, -5.74, 22.24], [-1.21, -2.57, 21.28], [-4.58, -8.96, 20.74], [-0.72, -10.12, 20.89], [-6.82, -8.29, 20.87], [-4.0, -3.51, 20.76], [1.32, -10.15, 19.97], [-3.43, -10.75, 20.62], [-1.34, -4.31, 30.89], [-6.4, -5.19, 30.39], [-2.17, -7.1, 30.6], [1.85, -6.84, 30.47], [-4.29, -5.12, 30.52], [-0.48, -5.97, 30.16], [-5.02, -7.87, 30.14], [0.93, -4.68, 29.21], [-3.68, -6.55, 29.11], [-0.12, -7.34, 28.61], [-5.91, -5.81, 28.47], [-2.09, -5.34, 28.51], [2.0, -7.47, 28.37], [-2.93, -8.2, 28.01], [-4.36, -12.82, 27.15], [-2.51, -4.14, 26.82], [1.62, -6.25, 26.67], [-3.89, -5.9, 26.58], [-0.34, -4.23, 26.61], [-6.05, -5.1, 26.39], [-1.23, -6.87, 26.07], [-3.53, -8.41, 25.22], [-0.09, -5.45, 24.85], [-5.81, -6.36, 24.69], [-2.2, -4.67, 24.71], [-6.42, -9.03, 24.64], [-3.65, -6.45, 24.5], [0.87, -7.17, 24.09], [-1.89, -7.04, 23.25], [-5.44, -12.46, 22.95], [-4.04, -5.23, 22.86], [-0.21, -4.83, 22.79], [-4.73, -8.0, 22.69], [-2.29, -4.07, 22.44], [-5.78, -10.53, 22.07], [0.05, -7.35, 21.06], [-6.0, -4.35, 20.7], [-1.91, -5.34, 20.81], [-5.29, -12.9, 20.8], [-2.7, -7.98, 20.76], [1.23, -5.65, 20.15], [-5.0, -6.24, 20.65]], "relaxed_positions_A": [[-2.71, -10.95, 7.51], [-4.06, -10.17, 9.67], [-4.07, -11.73, 11.87], [-2.71, -10.95, 14.09], [-4.09, -10.17, 16.31], [-4.09, -11.8, 18.4], [-4.06, -8.61, 7.51], [-5.42, -7.82, 9.67], [-5.42, -9.39, 11.87], [-4.07, -8.61, 14.1], [-5.42, -7.84, 16.31], [-5.35, -9.4, 18.78], [-5.42, -6.26, 7.51], [-6.77, -5.48, 9.67], [-6.78, -7.04, 11.87], [-5.42, -6.27, 14.09], [-6.76, -5.47, 16.31], [-6.74, -7.03, 18.47], [-1.35, -8.61, 7.51], [-2.71, -7.82, 9.67], [-2.71, -9.39, 11.87], [-1.35, -8.61, 14.07], [-2.69, -7.82, 16.27], [-2.68, -9.38, 18.42], [-2.71, -6.26, 7.51], [-4.06, -5.48, 9.67], [-4.07, -7.04, 11.87], [-2.71, -6.26, 14.08], [-4.06, -5.48, 16.29], [-4.03, -7.06, 18.41], [-4.06, -3.91, 7.51], [-5.42, -3.13, 9.67], [-5.42, -4.69, 11.87], [-4.06, -3.92, 14.09], [-5.42, -3.15, 16.28], [-5.44, -4.65, 18.6], [1.36, -8.61, 7.51], [0.0, -7.82, 9.67], [0.0, -9.39, 11.87], [1.35, -8.61, 14.08], [0.02, -7.8, 16.29], [-0.02, -9.35, 18.49], [0.0, -6.26, 7.51], [-1.35, -5.48, 9.67], [-1.36, -7.04, 11.87], [0.0, -6.25, 14.09], [-1.34, -5.47, 16.32], [-1.37, -7.04, 18.48], [-1.35, -3.91, 7.51], [-2.71, -3.13, 9.67], [-2.71, -4.69, 11.87], [-1.35, -3.92, 14.1], [-2.7, -3.12, 16.29], [-2.73, -4.67, 18.44], [-2.71, -1.57, 7.51], [-1.35, -10.17, 9.67], [-4.07, -2.35, 11.87], [-2.71, -1.57, 14.09], [-1.34, -10.17, 16.27], [-1.38, -11.69, 18.43], [-5.42, -10.95, 7.51], [1.36, -5.48, 9.67], [1.36, -7.04, 11.87], [-5.42, -10.96, 14.1], [1.36, -5.47, 16.31], [1.37, -7.04, 18.56], [-6.77, -8.61, 7.51], [0.0, -3.13, 9.67], [0.0, -4.69, 11.87], [-6.78, -8.61, 14.11], [0.02, -3.12, 16.33], [-0.05, -4.68, 18.63], [0.0, -1.57, 7.51], [-1.35, -0.78, 9.67], [-1.36, -2.35, 11.87], [0.01, -1.57, 14.09], [-1.35, -0.79, 16.29], [-1.36, -2.38, 18.55], [-6.77, -3.91, 7.51], [-5.42, -12.52, 9.67], [0.0, 0.0, 11.87], [-4.06, -13.3, 14.08], [-5.44, -12.52, 16.28], [0.0, -0.04, 18.48], [0.01, -8.99, 30.89], [-5.05, -9.87, 30.39], [-3.54, -2.39, 30.6], [0.49, -2.13, 30.47], [-2.94, -9.8, 30.52], [-1.84, -1.26, 30.16], [-3.68, -12.55, 30.14], [2.28, -9.35, 29.21], [-2.33, -11.23, 29.11], [-1.49, -2.63, 28.61], [-4.56, -10.49, 28.47], [-0.75, -10.02, 28.51], [0.64, -2.76, 28.37], [-4.3, -3.49, 28.01], [-5.72, -8.12, 27.15], [-1.16, -8.82, 26.82], [0.25, -1.54, 26.67], [-2.54, -10.58, 26.58], [1.0, -8.91, 26.61], [-4.7, -9.78, 26.39], [-2.6, -2.16, 26.08], [-4.9, -3.71, 25.22], [1.26, -10.11, 24.84], [-4.48, -11.06, 24.69], [-0.81, -9.36, 24.7], [-5.05, -13.73, 24.63], [-2.33, -11.15, 24.45], [-0.49, -2.47, 24.15], [-3.28, -2.36, 23.25], [-6.88, -7.74, 22.95], [-2.7, -9.8, 22.91], [1.18, -9.48, 22.71], [-3.31, -12.57, 22.68], [-0.89, -8.71, 22.48], [-7.06, -5.75, 22.27], [-1.2, -2.57, 21.28], [-4.58, -8.95, 20.69], [-0.7, -10.12, 20.91], [-6.84, -8.33, 20.84], [-4.0, -3.52, 20.75], [1.33, -10.15, 19.97], [-3.41, -10.75, 20.61], [-1.35, -4.29, 30.89], [-6.4, -5.18, 30.39], [-2.18, -7.09, 30.6], [1.84, -6.83, 30.47], [-4.3, -5.1, 30.52], [-0.49, -5.96, 30.16], [-5.03, -7.85, 30.14], [0.93, -4.66, 29.21], [-3.68, -6.54, 29.11], [-0.13, -7.32, 28.61], [-5.91, -5.8, 28.47], [-2.1, -5.32, 28.51], [1.99, -7.46, 28.37], [-2.94, -8.18, 28.01], [-4.37, -12.81, 27.15], [-2.52, -4.12, 26.82], [1.61, -6.23, 26.67], [-3.89, -5.89, 26.58], [-0.35, -4.22, 26.61], [-6.06, -5.08, 26.39], [-1.24, -6.86, 26.08], [-3.54, -8.39, 25.22], [-0.09, -5.44, 24.87], [-5.81, -6.39, 24.72], [-2.21, -4.67, 24.7], [-6.41, -9.05, 24.63], [-3.64, -6.44, 24.5], [0.88, -7.16, 24.11], [-1.9, -7.02, 23.23], [-5.45, -12.47, 22.94], [-4.09, -5.23, 22.87], [-0.22, -4.82, 22.79], [-4.74, -8.0, 22.67], [-2.33, -4.1, 22.42], [-5.77, -10.55, 22.08], [0.1, -7.38, 21.03], [-6.0, -4.37, 20.68], [-1.9, -5.35, 20.8], [-5.27, -12.94, 20.79], [-2.69, -7.98, 20.75], [1.2, -5.67, 20.12], [-5.02, -6.26, 20.63]], "largest_force_eV_per_A": 0.022}, "notes_on_the_results": {"warnings": ["The crystals have begun to react or mix, and the values include that. These atoms have lost at least half of their shortest bonds to their own crystal, and are bonded to the other: 1 Pd of Pd₅B₂ (from B to Ir)."]}, "run_times": ["structure search with the learned potential PET-MAD and D3 (168 atoms): 618 s on 16 vCPUs (AMD EPYC).", "r²SCAN+rVV10 relaxation of a slab in our DFT code, 7 runs (84 to 168 atoms): 76 to 770 s each on 16 vCPUs (AMD EPYC, Intel Xeon).", "r²SCAN+rVV10 single point of a slab in our DFT code, 3 runs (168 atoms): 264 to 351 s each on 60 vCPUs (Intel Xeon).", "r²SCAN+rVV10 single point of a slab in our DFT code, 4 runs (84 atoms): 89 to 155 s each on 16 vCPUs (AMD EPYC)."]}